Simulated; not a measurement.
{"material": "amorphous La₈₀Al₁₃Hf₇ oxide", "family": "amorphous high-κ oxides", "design": {"base": "La", "second": "Hf", "second_percent": 7, "third": "Al", "third_percent": 13, "fourth": null, "fourth_percent": 0, "nitrogen": 0}, "nominal_atomic_percent": {"Al": 5.13, "Hf": 2.76, "La": 31.56, "O": 60.55}, "method": "One cell of this glass, which learned potentials quenched from the melt and DFT then relaxed. One cell's values scatter about the glass's. Springs kept the hot anions from pairing. So fast a quench leaves more disorder than a real glass has, and the composition may really crystallise or unmix. VASP then calculated the cells in r²SCAN+rVV10 at one k-point, without spin. A cell counts as relaxed if no force is over 0.15 eV/Å. A learned potential proposes how the ions follow a strain or a field, and directions in which it slides are pinned. That can leave one cell's modulus a fifth too high. The moduli are Voigt's averages, an upper bound. Neighbours are counted within 1.32 times the cation's usual distance to its three nearest anions, and their means are over the cations. The mean bond length averages each kind of bond's median. The formation energy is from the elements' crystals and molecules, whose runs had their own cutoff and k-meshes, with no correction. The electrons' responses are plain r²SCAN's. The spectrum is of independent electrons on a finer mesh, with the empty bands raised by HSE06's shift. Tauc's line is fitted where α is 30,000 to 200,000 per cm, and no gap is given where it ends well below the cells' lowest transitions. The index is at 633 nm, from ε∞ in a finite field, with that spectrum's dispersion.", "check_against_measurements": {"summary": "Against measurements on dense films and bulk glasses of oxides and oxynitrides, this method's mean error, and its root-mean-square error in a change, were: density 1% low and 5% (45 cases); Young's modulus 18% low and 21% (29 cases); index 1% high and 3% (34 cases); dielectric constant κ 3% low and 37% (76 cases); Tauc gap 13% low and 23% (31 cases, and 1 with no value). Over amorphous materials of all sorts, they were 1% high and 2% for 50 bond lengths, and 1% high and 13% for 53 coordination numbers. No formation energy or thermal conductivity was compared.", "properties": {"density": {"bar": "met", "least_change_taken_as_resolved": "12%"}, "Young's modulus": {"bar": "missed, with an error in a change of 21% (23% among films), against a bar of 11% and 64% for predicting no change", "least_change_taken_as_resolved": "26%"}, "refractive index": {"bar": "missed, with an error in a change of 4.1% among films, against a bar of 3.5% and 19% for predicting no change", "least_change_taken_as_resolved": "7%"}, "dielectric constant κ": {"bar": "missed, with an error in a change of 37% (45% among films), against a bar of 15% and 90% for predicting no change", "least_change_taken_as_resolved": "57%"}, "Tauc gap": {"bar": "missed, with an error in a change of 23%, against a bar of 9% and 39% for predicting no change", "least_change_taken_as_resolved": "26%"}, "mean bond length": {"bar": "missed, with an error in a change of 2.7% among films, against a bar of 2% and 22% for predicting no change", "least_change_taken_as_resolved": "4%"}, "mean coordination number": {"bar": "missed, with an error in a change of 13% (15% among films), against a bar of 10% and 69% for predicting no change", "least_change_taken_as_resolved": "17%"}}}, "known_limit": "In the comparison with measurements, five of nine films with much La or Zr had a calculated κ of 1.6 to 1.8 times the measured one, though two of LaLuO₃ had a third too little. So a rise in κ that comes from adding either may not be real.", "atoms_in_the_cell": {"Al": 5, "Hf": 3, "La": 31, "O": 60}, "density_g_per_cm3": 6.137, "youngs_modulus_gpa": 84.831, "mean_coordination": 6.051, "mean_bond_length_angstrom": 2.365, "formation_energy_ev_per_atom": -3.628, "static_dielectric_constant": 23.352, "refractive_index": 2.037, "tauc_gap_ev": 5.142, "bulk_modulus_gpa": 77.293, "shear_modulus_gpa": 32.204, "electronic_dielectric_constant": 4.023, "hse06_gap_between_levels_at_gamma_ev": 4.805, "failures": [], "structure_from_the_learned_potential": {"cubic_cell_side_angstrom": 11.699, "positions_angstrom": {"Al": [[10.61, 11.421, 2.046], [11.241, 4.948, 4.656], [0.211, 2.393, 8.83], [3.726, 9.68, 7.222], [11.559, 2.108, 0.266]], "Hf": [[1.377, 7.392, 6.206], [5.788, 3.059, 5.323], [1.567, 8.785, 3.26]], "La": [[7.879, 9.797, 1.195], [9.161, 11.493, 10.006], [8.632, 6.87, 10.824], [3.941, 0.13, 4.775], [2.618, 2.976, 2.397], [4.182, 6.074, 8.08], [5.387, 0.63, 0.257], [8.635, 3.475, 10.318], [2.29, 11.121, 1.171], [2.6, 3.671, 10.551], [8.042, 11.408, 4.248], [7.64, 5.67, 7.232], [4.775, 8.604, 1.919], [11.646, 5.736, 9.024], [2.132, 3.07, 6.31], [5.649, 2.218, 8.745], [6.409, 8.391, 5.353], [11.278, 2.142, 3.86], [10.017, 8.088, 4.073], [7.669, 5.75, 2.995], [9.217, 2.126, 6.941], [7.941, 2.443, 1.784], [0.258, 11.209, 6.186], [3.798, 5.63, 4.341], [2.252, 11.627, 9.218], [11.319, 8.89, 0.545], [11.286, 5.545, 1.256], [2.487, 8.062, 10.52], [5.999, 9.039, 9.841], [5.645, 5.199, 11.418], [9.758, 8.734, 7.705]], "O": [[4.636, 7.17, 10.234], [6.567, 2.606, 11.349], [6.167, 1.117, 4.918], [10.227, 5.128, 10.92], [1.065, 4.234, 3.936], [2.346, 8.458, 1.32], [0.812, 1.291, 7.634], [2.554, 7.522, 4.421], [0.601, 1.684, 10.4], [9.588, 1.054, 2.759], [6.609, 7.947, 0.302], [9.462, 6.545, 8.447], [4.333, 2.247, 6.791], [9.55, 10.136, 2.921], [4.987, 10.109, 6.08], [9.819, 2.21, 0.15], [4.613, 4.143, 9.459], [10.4, 10.956, 8.056], [8.769, 9.062, 9.82], [11.369, 6.472, 5.461], [6.345, 7.575, 7.675], [9.375, 7.584, 1.325], [2.519, 10.909, 6.827], [5.534, 6.814, 3.359], [7.731, 4.856, 0.842], [0.335, 7.874, 7.865], [10.721, 3.587, 5.673], [0.244, 7.153, 11.021], [0.805, 3.552, 0.717], [7.036, 0.37, 1.913], [3.942, 3.256, 4.339], [7.99, 1.506, 8.881], [10.112, 0.718, 5.353], [7.143, 3.269, 6.872], [8.569, 9.477, 5.644], [0.122, 7.519, 2.568], [2.29, 5.897, 9.661], [10.017, 10.889, 0.437], [6.943, 3.668, 3.723], [8.192, 6.748, 5.085], [1.569, 1.246, 4.755], [0.293, 1.028, 1.597], [2.335, 5.554, 6.396], [10.115, 4.982, 3.252], [3.711, 1.051, 2.025], [3.128, 8.042, 7.151], [7.225, 5.273, 9.626], [3.772, 1.408, 10.133], [0.453, 9.032, 5.074], [1.357, 10.208, 10.831], [1.33, 3.694, 8.544], [3.744, 4.317, 0.913], [10.357, 3.13, 8.684], [3.963, 9.931, 8.96], [0.385, 10.33, 2.418], [6.59, 9.552, 3.234], [4.399, 10.166, 0.246], [7.018, 10.954, 10.864], [3.171, 10.13, 3.269], [5.342, 5.161, 6.007]]}}, "structure_relaxed_by_dft": {"cubic_cell_side_angstrom": 11.711, "positions_angstrom": {"Al": [[10.626, 11.483, 2.043], [11.105, 4.949, 4.735], [0.236, 2.217, 8.95], [3.772, 9.58, 7.111], [11.619, 2.195, 0.374]], "Hf": [[1.361, 7.384, 6.122], [5.809, 3.097, 5.258], [1.52, 8.772, 3.164]], "La": [[7.912, 9.842, 1.144], [9.18, 11.572, 9.973], [8.58, 6.845, 10.742], [3.959, 0.147, 4.857], [2.647, 3.106, 2.425], [4.197, 6.159, 8.164], [5.413, 0.661, 0.197], [8.656, 3.409, 10.375], [2.267, 11.189, 1.169], [2.572, 3.666, 10.548], [8.073, 11.39, 4.22], [7.706, 5.628, 7.176], [4.807, 8.695, 1.979], [0.025, 5.837, 9.012], [2.13, 3.097, 6.375], [5.63, 2.293, 8.639], [6.477, 8.448, 5.447], [11.315, 2.114, 3.946], [10.031, 8.087, 4.066], [7.655, 5.923, 2.891], [9.154, 1.957, 6.957], [7.916, 2.485, 1.896], [0.311, 11.181, 6.233], [3.903, 5.783, 4.556], [2.346, 11.498, 9.239], [11.179, 8.974, 0.385], [11.148, 5.58, 1.215], [2.518, 8.018, 10.715], [5.918, 9.044, 9.908], [5.66, 5.103, 11.426], [9.829, 8.771, 7.748]], "O": [[4.695, 7.093, 10.333], [6.592, 2.637, 11.435], [6.217, 1.197, 4.764], [10.212, 5.163, 10.777], [0.912, 4.157, 4.11], [2.461, 8.402, 1.36], [1.0, 1.188, 7.77], [2.256, 7.261, 4.21], [0.699, 1.654, 10.569], [9.577, 1.057, 2.818], [6.592, 8.009, 0.367], [9.502, 6.591, 8.393], [4.323, 2.172, 6.655], [9.593, 10.139, 2.853], [5.11, 10.239, 6.17], [9.901, 2.509, 0.401], [4.549, 4.165, 9.434], [10.359, 11.038, 8.04], [9.143, 9.079, 10.047], [11.318, 6.474, 5.555], [6.496, 7.653, 7.777], [9.318, 7.516, 1.226], [2.571, 10.818, 6.799], [5.522, 6.959, 3.449], [7.798, 4.877, 0.816], [0.471, 8.02, 7.827], [10.464, 3.604, 5.718], [0.269, 7.147, 11.071], [0.866, 3.651, 0.762], [7.05, 0.361, 1.837], [3.933, 3.44, 4.351], [7.765, 1.409, 8.855], [10.194, 0.653, 5.371], [7.18, 3.23, 6.775], [8.666, 9.494, 5.669], [0.023, 7.611, 2.428], [2.306, 5.902, 9.672], [10.03, 11.108, 0.406], [6.855, 3.85, 3.67], [8.15, 6.785, 5.068], [1.608, 1.236, 4.86], [0.304, 1.103, 1.71], [2.244, 5.556, 6.548], [10.05, 5.19, 3.304], [3.654, 1.167, 1.887], [3.39, 7.953, 6.596], [7.254, 5.116, 9.541], [3.83, 1.348, 10.035], [0.445, 9.046, 5.015], [1.346, 10.161, 10.874], [1.109, 3.686, 8.608], [3.772, 4.305, 0.823], [10.26, 2.48, 8.886], [3.827, 9.573, 8.886], [0.381, 10.342, 2.291], [6.691, 9.582, 3.273], [4.364, 10.187, 0.149], [7.035, 10.905, 10.823], [3.137, 10.149, 3.312], [5.384, 5.152, 6.22]]}}, "run_times": ["melt and quench on the learned potential PET-MAD-S 1.6 (with VASP's single points, to correct its pressure), 6 runs (96 to 99 atoms): 6,601 to 13,458 s each on 4 vCPUs (AMD EPYC).", "r²SCAN+rVV10 relaxation in VASP, 6 runs (96 to 99 atoms): 644 to 2,535 s each on 16 vCPUs (AMD EPYC, Intel Xeon).", "r²SCAN response to a field in VASP, 4 runs (96 to 99 atoms): 1,674 to 3,567 s each on 16 vCPUs (AMD EPYC, Intel Xeon).", "r²SCAN+rVV10 force constants in VASP, 4 runs (96 to 99 atoms): 816 to 1,522 s each on 16 vCPUs (Intel Xeon).", "r²SCAN+rVV10 elastic constants in VASP, 6 runs (96 to 99 atoms): 1,346 to 3,901 s each on 16 vCPUs (AMD EPYC, Intel Xeon).", "HSE06 levels in VASP, 4 runs (96 to 99 atoms): 327 to 463 s each on 16 vCPUs (AMD EPYC, Intel Xeon).", "r²SCAN optical spectrum in VASP, 4 runs (96 to 99 atoms): 1,166 to 1,642 s each on 16 vCPUs (AMD EPYC, Intel Xeon)."]}